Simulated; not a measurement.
{"series": "Binding of NO₃⁻, to give Ni(II) with n × nitrate, at a net charge of +2 − n", "what_changes": "the number of ligands, n", "about": "These values are gathered from the members' own records, and the series may have further members that aren't given here. A pair of members is compared in the methods that have both. The methods disagree on it if two put it in opposite orders, each by more than any stated margin, and it's otherwise too close to tell if one is within that margin. Signs are counted likewise. A percentage is null where the mean size is within the margin. Agreement between methods doesn't show that they're right.", "quantities": [{"quantity": "log₁₀ K of binding, with 12 outer waters", "methods_and_checks": ["Single points in def2-TZVPD and SMD water, with any CCSD(T) in a local approximation (DLPNO) and near its basis limit, on B3LYP-D4's structures and vibrations of the lowest forms that a learned potential proposed, at 25 °C. Any CCSD(T) has ωB97M-V's outer waters. All methods share their arrangements, which scatter by about 6 kJ/mol a solute, so small differences between members may be chance. Against 553 binding constants that were measured, or follow from measured constants, ωB97M-V's values with 12 outer waters were 2.5 powers of ten off on average (50% of their mean size), with a mean error of +1.8. The other methods' average misses were: PBE0-D3(BJ) 3.3, r²SCAN-D4 2.9, CCSD(T) 2.5 (on 131). Between like-charged cases that differ only in the ion or the ligand, the 2741 changes were off by 67% of their measured mean size, and 92% of the 1754 of a power of ten or more had the right sign. Within one oxidation state, the 2708 changes were off by 67% of their measured mean size, and 92% of the 1736 of a power of ten or more had the right sign. The check of ωB97M-V, whose marks were 2 powers of ten, 50% and 85%, was missed."], "members": [{"member": "n = 1", "note": "[Ni(H₂O)₆]²⁺ + NO₃⁻ ⇌ [Ni(NO₃)(H₂O)₅]⁺ + H₂O.", "ωB97M-V": 0.9, "PBE0-D3(BJ)": 2.4, "r²SCAN-D4": 2.0}, {"member": "n = 2", "note": "[Ni(NO₃)(H₂O)₅]⁺ + NO₃⁻ ⇌ [Ni(NO₃)₂(H₂O)₄] + H₂O.", "ωB97M-V": 1.9, "PBE0-D3(BJ)": 1.8, "r²SCAN-D4": 2.0}, {"member": "n = 3", "note": "[Ni(NO₃)₂(H₂O)₄] + NO₃⁻ ⇌ [Ni(NO₃)₃(H₂O)₃]⁻ + H₂O.", "ωB97M-V": -1.7, "PBE0-D3(BJ)": -1.5, "r²SCAN-D4": -1.0}], "agreement": {"margin": 0.5, "all methods": {"on_each_member's_sign": {"agree": 3, "disagree": 0}, "on_each_pair's_order": {"agree": 2, "disagree": 1}}, "PBE0-D3(BJ) against ωB97M-V": {"on_each_member's_sign": {"agree": 3, "disagree": 0}, "on_each_pair's_order": {"agree": 2, "disagree": 1}, "mean_difference": 0.533, "mean_absolute_difference_as_percent_of_the_mean_size": 40.0, "mean_absolute_difference_in_changes_between_members_as_percent_of_their_mean_size": 44.4}, "r²SCAN-D4 against ωB97M-V": {"on_each_member's_sign": {"agree": 3, "disagree": 0}, "on_each_pair's_order": {"agree": 2, "disagree": 0, "too_close_to_tell": 1}, "mean_difference": 0.633, "mean_absolute_difference_as_percent_of_the_mean_size": 42.2, "mean_absolute_difference_in_changes_between_members_as_percent_of_their_mean_size": 27.8}}}, {"quantity": "log₁₀ K of binding, with no outer waters", "methods_and_checks": ["Single points in def2-TZVPD and SMD water, with any CCSD(T) in a local approximation (DLPNO) and near its basis limit, on B3LYP-D4's structures and vibrations of the lowest forms that a learned potential proposed, at 25 °C. Each species' form was chosen by ωB97M-V, allowing for outer waters, and so needn't be its lowest without them, or in another method. Against 553 binding constants that were measured, or follow from measured constants, ωB97M-V's values with no outer waters were 9.3 powers of ten off on average (185% of their mean size), with a mean error of +9.3. The other methods' average misses were: PBE0-D3(BJ) 10.0, r²SCAN-D4 10.1, LC-ωPBE-D3(BJ) 10.4, CCSD(T) 9.1 (on 188). Between like-charged cases that differ only in the ion or the ligand, the 2741 changes were off by 121% of their measured mean size, and 93% of the 1754 of a power of ten or more had the right sign. Within one oxidation state, the 2708 changes were off by 120% of their measured mean size, and 93% of the 1736 of a power of ten or more had the right sign. The check of ωB97M-V, whose marks were 2 powers of ten, 50% and 85%, was missed."], "members": [{"member": "n = 1", "note": "[Ni(H₂O)₆]²⁺ + NO₃⁻ ⇌ [Ni(NO₃)(H₂O)₅]⁺ + H₂O.", "ωB97M-V": 3.1, "PBE0-D3(BJ)": 2.8, "r²SCAN-D4": 3.9, "LC-ωPBE-D3(BJ)": 2.6}, {"member": "n = 2", "note": "[Ni(NO₃)(H₂O)₅]⁺ + NO₃⁻ ⇌ [Ni(NO₃)₂(H₂O)₄] + H₂O.", "ωB97M-V": 0.1, "PBE0-D3(BJ)": 0.0, "r²SCAN-D4": 0.9, "LC-ωPBE-D3(BJ)": -0.3}, {"member": "n = 3", "note": "[Ni(NO₃)₂(H₂O)₄] + NO₃⁻ ⇌ [Ni(NO₃)₃(H₂O)₃]⁻ + H₂O.", "ωB97M-V": -0.3, "PBE0-D3(BJ)": -0.4, "r²SCAN-D4": 0.6, "LC-ωPBE-D3(BJ)": -0.7}], "agreement": {"margin": 0.5, "all methods": {"on_each_member's_sign": {"agree": 1, "disagree": 1, "too_close_to_tell": 1}, "on_each_pair's_order": {"agree": 2, "disagree": 0, "too_close_to_tell": 1}}, "PBE0-D3(BJ) against ωB97M-V": {"on_each_member's_sign": {"agree": 1, "disagree": 0, "too_close_to_tell": 2}, "on_each_pair's_order": {"agree": 2, "disagree": 0, "too_close_to_tell": 1}, "mean_difference": -0.167, "mean_absolute_difference_as_percent_of_the_mean_size": 14.3, "mean_absolute_difference_in_changes_between_members_as_percent_of_their_mean_size": 5.9}, "r²SCAN-D4 against ωB97M-V": {"on_each_member's_sign": {"agree": 1, "disagree": 0, "too_close_to_tell": 2}, "on_each_pair's_order": {"agree": 2, "disagree": 0, "too_close_to_tell": 1}, "mean_difference": 0.833, "mean_absolute_difference_as_percent_of_the_mean_size": 71.4, "mean_absolute_difference_in_changes_between_members_as_percent_of_their_mean_size": 2.9}, "LC-ωPBE-D3(BJ) against ωB97M-V": {"on_each_member's_sign": {"agree": 1, "disagree": 0, "too_close_to_tell": 2}, "on_each_pair's_order": {"agree": 2, "disagree": 0, "too_close_to_tell": 1}, "mean_difference": -0.433, "mean_absolute_difference_as_percent_of_the_mean_size": 37.1, "mean_absolute_difference_in_changes_between_members_as_percent_of_their_mean_size": 2.9}}}, {"quantity": "the product's shortest bond from the centre to that ligand, in Å", "methods_and_checks": ["B3LYP-D4 in C-PCM water, with no outer waters. Each species' form was chosen by ωB97M-V, allowing for outer waters, and so needn't be its lowest without them, or in another method."], "members": [{"member": "n = 1", "note": "In [Ni(NO₃)(H₂O)₅]⁺.", "B3LYP-D4": 2.087}, {"member": "n = 2", "note": "In [Ni(NO₃)₂(H₂O)₄].", "B3LYP-D4": 2.094}, {"member": "n = 3", "note": "In [Ni(NO₃)₃(H₂O)₃]⁻.", "B3LYP-D4": 2.092}]}]}